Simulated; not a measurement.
{"formula": "NdNi2P2", "space_group": "I4/mmm", "property": "plasma frequency and Fermi velocity", "method": {"name": "r²SCAN", "program": "Our DFT code and BoltzTraP2 26.3.1", "known_error": "In our tests on 28 metals, its plasma frequencies missed the measured ones by 13% in the median and were mostly too high, most of all in the magnets Fe and FeSn, at 1.7 and 2.6 times the measured."}, "notes": ["BoltzTraP2 interpolated the bands from 264 irreducible k-points. The sums over the Fermi surface are at 300 K, without spin–orbit coupling. The plasma frequency is Drude's, unscreened. All electrons are taken to have one mean free path λ, which isn't calculated. Correlations that make electrons heavier are left out.", "The remaining notes are on the crystal's structure and ground state.", "Nd is calculated as trivalent, with its 4f electrons held in the core, so their moment and levels are left out. Its PAW file is pslibrary's, regenerated with an added f projector that was set by agreement with VASP."], "structure": {"cell": {"a": 3.943, "c": 9.492}, "sites": [["Nd", "2a", 0, 0, 0], ["Ni", "4d", 0, 0.5, 0.25], ["P", "4e", 0, 0, 0.3702]], "relaxed_in": "r²SCAN", "starting_structure": "a calculated one from the Materials Project"}, "values": {"plasma_frequency_eV": 4.42, "rms_fermi_velocity_1e5_m_per_s": 5.71, "resistivity_times_mean_free_path_1e-16_ohm_m2": 14.6, "lowest_plasma_frequency_eV": 4.19, "highest_plasma_frequency_eV": 4.84, "resistivity_times_mean_free_path_along_best_axis_1e-16_ohm_m2": 12.1, "resistivity_times_mean_free_path_along_worst_axis_1e-16_ohm_m2": 16.3}, "ground_state": {"method": "r²SCAN", "program": "our DFT code", "energy_above_hull_meV_per_atom": 0, "magnetic_order_without_4f_moments": "none"}, "notes_on_the_results": {"notes": ["The plasma frequency is 4.19 eV in the ab plane and 4.84 along c, with a root mean square of 4.42. On their own k-mesh, these sums have 0.34 states per eV and atom at the Fermi level.", "The resistivity times λ is 16.3 × 10⁻¹⁶ Ω m² in the ab plane and 12.1 along c, with a harmonic mean of 14.6."]}, "run_times": {"this_property": ["Our DFT code, r²SCAN single point with band energies, 3 runs (5 atoms, 600 k-points): from 8 s (bands at 320 k-points) to 11 s (bands at 100 k-points) on 4 vCPUs (AMD EPYC), summing to 28 s.", "BoltzTraP2, band interpolation and Boltzmann transport, 2 runs (5 atoms, 4 bands): 5 s (100 irreducible k-points) and 5 s (264 irreducible k-points) on 4 vCPUs (AMD EPYC).", "Together these used 2.5 vCPU-minutes."]}}